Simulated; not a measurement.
{"formula": "AgNiO2", "space_group": "R-3m", "property": "electric field gradients and quadrupole couplings", "method": {"name": "r²SCAN+U (U = 2.4 eV on Ni)", "program": "our DFT code", "known_error": "In our tests on 74 crystals, none a known magnet or with a U, 83 quadrupole couplings lay typically 10% from the measured ones, but small ones can be far off, and in four salts with nearly degenerate d orbitals Fe's Mössbauer splittings were mostly 1.6 to 3 times too large."}, "notes": ["The gradients are for atoms at rest. Vzz is the tensor's principal value of largest size. A coupling is the size of eQVzz/h, for the isotope's tabulated quadrupole moment Q (Stone, IAEA, INDC(NDS)-0833, 2021).", "The gradient at Ni is less sure than the known error says. In our repeats of gradients over 0.3 × 10²¹ V/m² that passed our other checks, our DFT code's and VASP's sizes differed by over a quarter at 17 of 48 sites of Ni and 12 of 44 of Ir, against 4% of all others.", "The gradients are those of the magnetic state, whose order, uneven filling of the orbitals or slight distortion can give a site a gradient or an asymmetry that the structure's symmetry forbids. Where it makes a site's atoms differ, the largest is given. An NQR line leaves out the hyperfine field of that order, which would split it.", "The remaining notes are on the crystal's structure and ground state.", "r²SCAN+U can choose the wrong magnetic order, or give one to a crystal that really has none."], "caution": "Some of these results are doubtful; see the notes after them.", "values": {"sites": {"Ag": {"Vzz_1e21_V_per_m2": -17.0, "asymmetry": 0.0}, "Ni": {"Vzz_1e21_V_per_m2": 0.06, "asymmetry": 0.0, "isotope": "61Ni", "quadrupole_coupling_size_MHz": 0.231, "highest_NQR_line_MHz": 0.115}, "O": {"Vzz_1e21_V_per_m2": 1.8, "asymmetry": 0.0, "Vzz_axis": "along c (towards a neighbouring Ag)", "isotope": "17O", "quadrupole_coupling_size_MHz": 1.11, "highest_NQR_line_MHz": 0.334}}}, "structure": {"cell": {"a": 2.946, "c": 18.313}, "sites": [["Ag", "3a", 0, 0, 0], ["Ni", "3b", 0, 0, 0.5], ["O", "6c", 0, 0, 0.1124]], "relaxed_in": "r²SCAN+U (U = 2.4 eV on Ni)", "starting_structure": "a measured one from the Crystallography Open Database"}, "ground_state": {"method": "r²SCAN+U", "program": "our DFT code", "energy_above_hull_meV_per_atom": 0, "magnetic_order": "ferromagnetic"}, "notes_on_the_results": {"notes": ["By Löwdin's projections, O's p orbital along the axis of Vzz holds 1.66 electrons, and the two across it 1.69 each on average. These counts move charge from anions to cations, so they compare only between sites with like neighbours, and to about 0.03 electron. So small an imbalance says little about the gradient.", "At Ag and Ni, a coarser mesh of k-points may change the gradient by up to a quarter, or by 0.04 × 10²¹ V/m² where it is small.", "The remaining notes are on the crystal's structure and ground state.", "The electrons with a U may settle in several states, and this is the lowest that a search found in this cell.", "The crystal comes out as a metal with its U, which suits insulators: a U favours moments, and an order of charges or orbitals that would open a gap can be missed."]}, "run_times": {"this_property": ["Our DFT code, r²SCAN+U single point with electric field gradients, 2 runs (4 atoms, spin-polarised): 19 s (10,584 k-points) and 76 s (25,600 k-points) on 16 vCPUs.", "Our DFT code, r²SCAN+U single point (4 atoms, 5,776 k-points, spin-polarised): 40 s on 16 vCPUs (AMD EPYC).", "Together these used 36 vCPU-minutes."]}}